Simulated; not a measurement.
{"step": "N2H4* → 2 NH2*", "face": "Mo(321)", "about": "Part of a network of reactions for the thermal atomic layer deposition of Mo on itself. The slab was cut from the crystal at rev-vdW-DF2's lattice (a = 3.149 Å), and is 8.2 Å thick, with its lowest 45% of atoms held. It has narrow (110) terraces, between close-packed steps. In rev-vdW-DF2's tests of this slab with Cl, CO and an adatom, a finer k-mesh than the energies' moved an energy of adsorption by up to 0.02 eV (0.9%), a wider cell (where the site was the same) by 0.010 eV (0.5%), and more held layers by 0.007 eV (0.4%), where the percentages are of those energies' mean size.", "method": "Plane-wave PAW DFT in our DFT code. rev-vdW-DF2 made the structures and vibrations, from starts that learned potentials proposed, and r²SCAN+rVV10, optB88-vdW and RPBE are single points on those structures. optB88-vdW is close kin to rev-vdW-DF2, so their agreement shows little, and RPBE has no dispersion, so it binds large fragments too weakly. A star marks what is adsorbed. Each fragment is alone in its cell on a clean face, where a film that grows is crowded and rough. Energies are electronic, with no zero-point energy unless they say so. The slab is Mo66, with its lowest 30 atoms held, in a cell of 1.11 nm² by 25 Å, with a dipole correction. Its k-mesh is 2×2 shifted for structures and 3×3 for energies, which are extrapolated from a Gaussian smearing of 0.2 eV. Each energy had a search for lower electronic states. rev-vdW-DF2's also tested for a magnet, and the other methods have spin only where it found one. Wavenumbers are with the slab held still, so by the reduced mass the stretch of a bond to one of its atoms is too low, by up to about half where that atom is much the lighter. Reactants and products are each at their lowest found, and apart, from runs that aren't among those timed here. Free molecules and solids were relaxed in rev-vdW-DF2 too, in cells and meshes of their own, and each method has one cutoff for them and the slab. Atoms count as bonded within 1.22 times the sum of their covalent radii plus 0.1 Å, and hollows of different stacking aren't told apart.", "search": "The learned potential PET-MAD began 18 scans and 40 guesses with the bonds half made, and refined the lowest, which it also tried at 24 other places. Another learned potential climbed from 32 copies of the lowest tops. DFT tried 3 of the lowest paths, and a lower one may exist. Moves between sites and conformers are taken to be faster than the step. One calculator jumped between all these structures, which is the likely cause of any warning on its trajectory's energy.", "known_errors": ["Against 15 barriers of small molecules on Ru, Rh, Ir and NiAl, derived from measurements (three are those of functionals that match molecular beams, one of them RPBE), the mean absolute error was 0.41 eV (46% of the mean size) in rev-vdW-DF2, 0.50 (55%) in r²SCAN+rVV10, 0.35 (39%) in optB88-vdW and 0.16 (18%) in RPBE. On average rev-vdW-DF2 put the 7 from the gas 0.56 eV (77%) too low, the 5 splittings on the surface 0.29 eV (31%) too low and the 3 recombinations 0.28 eV (22%) too high. In rev-vdW-DF2, 29 differences between them of over 0.2 eV (0.87 on average) were 58% off, and 86% had the right sign. So rev-vdW-DF2 missed our pass mark (0.2 eV and 25%, with differences under 50% off and 85% right in sign). RPBE met it. Trends between faces are barely tested. No measured case had a halogen, a precursor or a large ligand, or was on Mo or a silicide.", "A random 162 steps were searched again on PET-MAD alone, about three times as hard and from another seed. In rev-vdW-DF2 its top was over 0.1 eV lower (about 14% of a typical barrier) in 24, and that much higher in 11. Only 10 of the lower ones were converged saddles that lead to the products, and those were at most 0.5 eV lower.", "As a test of the program alone, VASP made r²SCAN+rVV10 single points on the same structures for 1099 steps of smaller fragments without spin. Its barriers differed from our DFT code's by a mean 0.004 eV (0.6% of their mean size), and by at most 0.03."], "outcome": "The top is a saddle that was converged on DFT's forces, with a negative curvature along its mode. DFT relaxations from its two sides gave the structures before and after it. Those could stop at 0.05 eV/Å, so either may be a shelf and no true minimum.", "top_above_the_reactants_eV": {"rev-vdW-DF2": 0.15, "r²SCAN+rVV10": 0.21, "optB88-vdW": 0.12, "RPBE": 0.12, "range": "0.09 eV, 60% of their mean size (0.09 eV without RPBE)"}, "top_above_the_free_molecule_eV": {"rev-vdW-DF2": -1.72, "r²SCAN+rVV10": -1.85, "optB88-vdW": -1.73, "RPBE": -1.02, "range": "0.83 eV, 53% of their mean size (0.13 eV without RPBE)", "signs": "agree"}, "reaction_energy_eV": {"rev-vdW-DF2": -3.47, "r²SCAN+rVV10": -3.73, "optB88-vdW": -3.52, "RPBE": -3.5, "range": "0.26 eV, 7% of their mean size (0.26 eV without RPBE)", "signs": "agree"}, "rates": {"about": "By transition-state theory, at kT/h over the highest in free energy of the top and the two sides, with no tunnelling, diffusion or count of equivalent paths. Where two fragments meet, a constant is per site, and is to be multiplied by both coverages. The adsorbate's atoms vibrate harmonically on a rigid slab, with imaginary modes and those under 50 cm⁻¹ raised to that, which understates the entropy of what is loosely bound.", "°C": [200, 300, 400], "forward": {"rev-vdW-DF2_zero_point_change_to_the_top_eV": -0.09, "rev-vdW-DF2_prefactor_over_the_top_at_300_°C_per_s": "2.1e+13", "log10_rate_constant_per_s": {"rev-vdW-DF2": [12.6, 12.8, 12.9], "r²SCAN+rVV10": [12.0, 12.3, 12.5], "optB88-vdW": [12.9, 13.0, 13.1], "RPBE": [12.9, 13.1, 13.1], "range": [0.9, 0.8, 0.6], "range_without_RPBE": [0.9, 0.7, 0.6]}}, "backward": {"rev-vdW-DF2_zero_point_change_to_the_top_eV": 0.01, "rev-vdW-DF2_prefactor_over_the_top_at_300_°C_per_s": "2.7e+13", "log10_rate_constant_per_s": {"rev-vdW-DF2": [-25.3, -18.5, -13.7], "r²SCAN+rVV10": [-28.6, -21.3, -16.1], "optB88-vdW": [-25.5, -18.7, -13.9], "RPBE": [-25.3, -18.5, -13.8], "range": [3.3, 2.8, 2.4], "range_without_RPBE": [3.3, 2.8, 2.4]}}, "from_the_gas": {"about": "Of an ideal gas that is trapped at every collision, and then either leaves or takes this step, on 15 sites a nm².", "collisions_per_site_and_s_at_10_Pa": [14000.0, 13000.0, 12000.0], "log10_chance_per_collision": {"rev-vdW-DF2": [0.0, 0.0, 0.0], "r²SCAN+rVV10": [0.0, 0.0, 0.0], "optB88-vdW": [0.0, 0.0, 0.0], "RPBE": [0.0, 0.0, 0.0], "range": [0.0, 0.0, 0.0], "range_without_RPBE": [0.0, 0.0, 0.0]}}}, "in_rev-vdW-DF2": {"apart": {"N2H4*": "N to 1 Mo (×2)", "NH2*": "N to 2 Mo"}, "along_the_path": {"before": {"eV_against_the_top_on_the_structures_mesh": -0.15, "parting_N1–N4_Å": 1.47, "bonded": "N to 1 Mo (×2)"}, "top": {"eV_against_the_top_on_the_structures_mesh": 0.0, "parting_N1–N4_Å": 1.69, "bonded": "N to 1 Mo (×2)"}, "after": {"eV_against_the_top_on_the_structures_mesh": -3.68, "parting_N1–N4_Å": 5.48, "bonded": "N to 2 Mo (×2)"}}, "at_the_top": {"bonds_to_the_slab_Å": {"N1–Mo(s)": [2.18], "N4–Mo(s)": [2.18]}, "own_bonds_Å": {"N1–H2": 1.03, "N1–H3": 1.03, "N1–N4": 1.69, "N4–H5": 1.03, "N4–H6": 1.03}, "bader_charge_e": -0.13, "bader_charges_e": {"N1": -0.82, "H2": 0.37, "H3": 0.39, "N4": -0.83, "H5": 0.38, "H6": 0.39}, "work_function_eV": {"clean": 4.45, "with_it": 3.37}, "d_band_centre_of_the_bonded_atoms_when_clean_eV": -0.15, "largest_move_of_a_slab_atom_Å": 0.13, "wavenumbers_cm-1": "537i 62 82 152 372 383 431 468 910 957 983 1040 1446 1482 3291 3304 3401 3413", "structure_Å": "N1 0.00 0.00 2.09; H2 -0.24 -0.63 2.87; H3 0.88 0.48 2.32; N4 -1.19 1.20 2.10; H5 -1.78 1.02 2.92; H6 -0.68 2.08 2.24; Mo(s) 0.09 -0.89 0.10; Mo(s) -1.94 1.01 0.06"}}, "notes": ["No barrier was sought between the gas and its adsorbed state."], "run_times": ["a search for a fragment's poses with the learned potential PET-MAD (72 atoms): 180 s on 16 vCPUs (AMD EPYC).", "a search for a step's saddles with the learned potential PET-MAD (72 atoms): 1,104 s on 16 vCPUs (AMD EPYC).", "rev-vdW-DF2 search for a saddle and its ends in our DFT code, with the learned potential PET-MAD choosing the steps, 2 runs (72 atoms): 722 to 1,069 s each on 16 vCPUs (AMD EPYC).", "rev-vdW-DF2 relaxation of a slab in our DFT code (66 atoms): 29 s on 16 vCPUs (AMD EPYC).", "rev-vdW-DF2 single point on a slab in our DFT code, with a search for lower electronic states, 3 runs (66 to 72 atoms): 16 to 527 s each on 16 vCPUs (AMD EPYC).", "r²SCAN+rVV10 single point on a slab in our DFT code, with a search for lower electronic states, 2 runs (66 to 72 atoms): 117 to 265 s each on 16 vCPUs (AMD EPYC).", "optB88-vdW single point on a slab in our DFT code, with a search for lower electronic states, 2 runs (66 to 72 atoms): 36 to 111 s each on 16 vCPUs (AMD EPYC).", "RPBE single point on a slab in our DFT code, with a search for lower electronic states, 2 runs (66 to 72 atoms): 34 to 64 s each on 16 vCPUs (AMD EPYC).", "searches for saddles and their ends with a learned potential, and not DFT (72 atoms): 7 s on one shared H100.", "rev-vdW-DF2 force constants of an adsorbate by finite differences in our DFT code (72 atoms): 640 s on 16 vCPUs (AMD EPYC)."]}